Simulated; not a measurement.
{"formula": "Cs3TlV2Br9", "space_group": "C2/m", "property": "effective masses", "method": {"name": "r²SCAN+U+rVV10 without spin–orbit coupling or phonons, as the bare bands' conductivity masses, averaged over each edge's carriers at 300 K", "program": "The DFT code and BoltzTraP2 26.3.1"}, "notes": ["A carrier's mass is the harmonic mean over directions.", "The distance to the next band is the least at one k-point, among the states within 0.1 eV of the edge.", "The moments are held in their order, which a real crystal may have lost at 300 K. Another order, even of nearly the same energy, can halve or double a heavy mass.", "Values are capped at 50 mₑ. A heavier mass is only rough, and the interpolation's noise can make it far too light.", "These masses can depend strongly on the U, and with the same U two codes differed by a quarter in one of our tests. Real carriers in such a crystal may hop as small polarons, which are left out.", "The remaining notes are on the crystal's structure and ground state.", "In our tests on five chlorides and bromides, the gap in r²SCAN with a U was up to 1.5 eV too narrow.", "r²SCAN+U+rVV10 can choose the wrong magnetic order, or give one to a crystal that really has none.", "With a U, an order of the d orbitals can distort a crystal far more than it really does."], "caution": "Some of these results are doubtful; see the notes after them.", "structure": {"cell": {"a": 13.281, "b": 7.751, "c": 9.79, "beta": 90.41}, "sites": [["Cs", "2a", 0, 0, 0], ["Cs", "4i", 0.3326, 0, 0.3357], ["Tl", "2c", 0, 0, 0.5], ["V", "4i", 0.3354, 0, 0.8485], ["Br", "2b", 0, 0.5, 0], ["Br", "4e", 0.25, 0.25, 0], ["Br", "4i", 0.179, 0, 0.6998], ["Br", "8j", 0.0887, 0.2672, 0.3022]], "relaxed_in": "r²SCAN+U+rVV10 (U = 1 eV on V)", "starting_structure": "a calculated one from the Alexandria database"}, "values": {"electron_mass_mₑ": 33, "electron_masses_by_direction_mₑ": {"at 17° from [101]": 13, "along b": "over 50", "along [10−1]": "over 50"}, "electron_density_of_states_mass_mₑ": 10, "effective_density_of_conduction_states_at_300_K_per_cm3": 8.4e+20, "distance_to_the_next_conduction_band_of_its_spin_eV": 1.74, "hole_mass_mₑ": 26, "hole_masses_by_direction_mₑ": {"along [101]": 13, "at 17° from [10−1]": 49, "along b": "over 50"}, "hole_density_of_states_mass_mₑ": 8.8, "effective_density_of_valence_states_at_300_K_per_cm3": 6.6e+20, "distance_to_the_next_valence_band_of_its_spin_eV": 0.45}, "ground_state": {"method": "r²SCAN+U+rVV10", "program": "dft", "energy_above_hull_meV_per_atom": 67, "magnetic_order": "antiferromagnetic"}, "notes_on_the_results": {"notes": ["Electrons: 12.9 mₑ at 17° from [101], 120 along b and 240 along [10−1], with a harmonic mean of 33.2. Their density-of-states mass, with all bands and valleys, is 10.4 mₑ. At the edge's own wavevector, the next band of its spin lies 2.00 eV higher. Among the states within 0.1 eV of the edge, that vertical distance falls to about 1.74 eV.", "Holes: 12.8 mₑ along [101], 48.7 at 17° from [10−1] and 62 along b, with a harmonic mean of 26.1. Their density-of-states mass, with all bands and valleys, is 8.84 mₑ. At the edge's own wavevector, the next band of its spin lies 0.55 eV lower. Among the states within 0.1 eV of the edge, that vertical distance falls to about 0.45 eV.", "HSE06 puts a band edge in another valley, so the masses may differ from these.", "The gap of these bands, 0.15 eV, is well under HSE06's, 0.57, but HSE06 can overstate the gaps of such compounds, so either may be the nearer.", "The real crystal may be a metal, without these band edges.", "The magnetic cell is twice as large as the crystal's primitive cell. That folds the bands, so the next band can be the same one, brought from another wavevector.", "The remaining notes are on the crystal's structure and ground state.", "The crystal's relaxation began in space group P-3m1 with 15 atoms in the primitive cell, and didn't keep that symmetry."], "on_the_method": {"known_error": "We have no test on magnets or on bands as narrow as its electrons' and holes', whose masses depend strongly on the functional and the U, and whose real carriers often hop as small polarons."}}, "run_times": {"this_property": ["r²SCAN+U+rVV10 single point with band energies, 4 runs (30 atoms, 144 k-points, spin-polarised): from 95 s (bands at 23 k-points) to 8.8 min (bands at 320 k-points) on 16 vCPUs, summing to 16 min.", "BoltzTraP2, band interpolation and Boltzmann transport (30 atoms, 4 bands, 61 irreducible k-points): 2 s on 4 vCPUs (Intel Xeon).", "Together these used 4.3 vCPU-hours."]}}